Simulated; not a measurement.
{"formula": "Na2CdGe2S6", "space_group": "Cc", "property": "effective masses", "method": {"name": "r²SCAN without spin–orbit coupling or phonons, as the bare bands' conductivity masses, averaged over each edge's carriers at 300 K", "program": "The DFT code and BoltzTraP2 26.3.1", "known_error": "In our tests against HSE06 with spin–orbit coupling, r²SCAN's mean masses were 8% off for the electrons of 12 semiconductors and 13% off for the holes of nine, which were mostly too light."}, "notes": ["A carrier's mass is the harmonic mean over directions.", "The distance to the next band is the least at one k-point, among the states within 0.1 eV of the edge.", "The remaining notes are on the crystal's structure and ground state.", "The gap in r²SCAN is typically 20 to 30% too narrow, by our tests."], "values": {"electron_mass_mₑ": 0.69, "electron_masses_by_direction_mₑ": {"along b": 0.49, "along a": 0.62, "normal to the ab plane": 1.4}, "electron_density_of_states_mass_mₑ": 0.8, "effective_density_of_conduction_states_at_300_K_per_cm3": 1.8e+19, "conduction_bottom_at": "Γ", "distance_to_the_next_conduction_band_eV": 0.0, "hole_mass_mₑ": 1.7, "hole_masses_by_direction_mₑ": {"along c": 1.2, "along b": 1.6, "normal to the bc plane": 3.7}, "hole_density_of_states_mass_mₑ": 1.7, "effective_density_of_valence_states_at_300_K_per_cm3": 5.7e+19, "valence_top_at": "Γ", "distance_to_the_next_valence_band_eV": 0.01}, "structure": {"cell": {"a": 7.338, "b": 12.692, "c": 11.657, "beta": 98.74}, "sites": [["Na", "4a", 0, 0.0091, 0], ["Na", "4a", 0.109, 0.3001, 0.6366], ["Cd", "4a", 0.1693, 0.2503, 0.2895], ["Ge", "4a", 0.0419, 0.6385, 0.512], ["Ge", "4a", 0.3565, 0.0234, 0.7637], ["S", "4a", 0.0962, 0.0553, 0.2746], ["S", "4a", 0.1125, 0.4327, 0.8468], ["S", "4a", 0.304, 0.3417, 0.1265], ["S", "4a", 0.3497, 0.1864, 0.8159], ["S", "4a", 0.3707, 0.2804, 0.485], ["S", "4a", 0.3908, -0.0012, 0.575]], "relaxed_in": "r²SCAN", "starting_structure": "a measured one from the Crystallography Open Database"}, "ground_state": {"method": "r²SCAN", "program": "dft", "energy_above_hull_meV_per_atom": 0, "magnetic_order": "none"}, "run_times": {"this_property": ["r²SCAN single point with band energies, 6 runs (22 atoms, 18 k-points): from 17 s (bands at 39 k-points) to 92 s (bands at 320 k-points) on 16 vCPUs (AMD EPYC), summing to 6.2 min.", "BoltzTraP2, band interpolation and Boltzmann transport (22 atoms, 11 bands, 602 irreducible k-points): 21 s on 4 vCPUs (AMD EPYC).", "Together these used 1.7 vCPU-hours."]}}